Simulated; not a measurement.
{"material": "amorphous SiO₂/largely crystalline HfO₂ with an oxide layer of 50% Al and 50% In", "family": "dipole layers between amorphous silica and largely crystalline hafnia", "design": {"dopant": "Al", "codopant": "In", "share": 50}, "added_cations_1e14_per_cm2": {"Al": 3.63, "In": 3.63}, "method": "Learned potentials made this structure. NEP89 quenched the two films, and PET-MAD relaxed them, and then, with every mass set to 25 u, melted the middle of the stack at 5000 K, held it at 3200 K for 4.5 ps, cooled it to 1400 K in 9 ps and then to 100 K, and relaxed it. r²SCAN at 500 eV (PAW, Γ point, dipole correction) then relaxed it for up to 12 steps, towards 0.12 eV/Å. Atoms tagged 0 stayed where the potentials put them, and those tagged 2 moved as one body. The undoped stacks' and crystalline oxides' values were calculated beforehand in the DFT code, with the same PAW files. A threshold shift is the vacuum step of a blank, which is the same stack with a layer of HfO₂, less this stack's.", "check_against_measurements": "This method missed its check: for six elements, differences between mean shifts were 0.32 V off, where 0.25 was allowed and predicting no change gives 0.44. That supports a large change's direction, and not its size. The other quantities are unchecked. Measured with Al alone, in other stacks: +40 mV for each 10¹⁴/cm² (Suarez-Segovia et al., IEEE Electron Device Letters), and +0.12 V for 0.56 nm of its oxide (Zheng et al., IEEE Transactions on Electron Devices, 2022). No measured shift was compared for In.", "limits": "There is no silicon channel, gate metal or fixed charge, and the layer was put at the interface by hand. The potentials have no explicit long-range electrostatics. PET-MAD's energies favour large dipoles more than r²SCAN's do, so it probably exaggerates differences between layers. The slab's free faces can set its gap. The melt's height is fixed by an assumed volume for each oxide, which the added thickness mostly repeats.", "note": "This is one small glass. Its step scatters from glass to glass by 0.6 to 1.2 V, depending on the layer, so only the mean of many is a prediction. A state's shares are as the DFT code divides it among the atoms, and another division would give other shares.", "zero_of_the_shifts": "The blank only adds HfO₂ to HfO₂, which should shift nothing, yet its vacuum step lies 0.26 ± 0.05 V from that of the stack with no layer, for an unknown cause. So the zero of these shifts is unsure by about that much, and those from the blank were mostly more negative than the measured ones.", "threshold_shift_of_all_cells_V": {"mean": 0.037, "standard_error": 0.075, "cells": 128, "mean_from_the_stack_with_no_layer": 0.302}, "r2SCAN": {"vacuum_step_hafnia_less_silica_eV": -3.02, "slab_gap_eV": 3.236, "highest_filled_state_shares": {"O": 0.95, "Si": 0.04, "Hf": 0.0, "In": 0.0, "Al": 0.0}, "lowest_empty_state_shares": {"O": 0.56, "Si": 0.02, "Hf": 0.14, "In": 0.25, "Al": 0.02}, "threshold_shift_V": 1.096, "largest_force_left_eV_per_angstrom": 0.098, "dopants": {"Al": {"effective_coordination_number": 4.0, "oxygen_bond_angstrom": 1.76, "share_of_its_oxygens_on_Si": 0.4, "share_of_its_oxygens_on_Hf": 0.47}, "In": {"effective_coordination_number": 4.58, "oxygen_bond_angstrom": 2.108, "share_of_its_oxygens_on_Si": 0.53, "share_of_its_oxygens_on_Hf": 0.35}}, "Si_O_Si_bridges": 42, "oxygens_on_one_Si": 12, "O_O_bonds": 0}, "structure_from_the_learned_potentials": {"cell_angstrom": [10.5, 10.5, 29.0], "elements": "O O O O O Si O Si O O O O Si O Si O Si O Si O O O O Si O Si Si Si O Si O O O Si O Si Si O Si Si O O Si O O Si O Si O O O O O O O Si Si O O O O Si O O O O O O Si O O Si O O O O Hf O Hf Hf Hf Hf O O O O O O O Hf O O O O O O Hf O Hf Hf O O O O O O Hf O O O O Hf O Hf O O O Hf O Hf O O O O Hf O O O O O Hf Hf Hf O O Hf Hf O O Hf O Hf Hf Hf In In Al O O O O O O Al In O In O Al Al O O O O", "tags": "11101000101010011001111111101001000111111101001000110011101000000100001011211122222121222121112122121111212211212121222222112212221211111211211211111111111111111111", "positions_angstrom": [[4.608, 0.986, 10.683], [2.455, 7.805, 10.163], [4.646, 4.257, 12.474], [7.817, 4.798, 8.123], [0.805, 2.629, 12.954], [1.522, 1.25, 6.372], [5.402, 3.393, 7.866], [4.64, 0.647, 6.503], [0.71, 8.561, 14.897], [2.52, 8.545, 5.552], [4.034, 4.564, 9.92], [1.077, 5.396, 6.853], [5.692, 0.396, 9.591], [9.558, 6.74, 8.084], [8.636, 4.002, 6.967], [9.389, 0.898, 8.976], [3.165, 7.821, 11.676], [3.071, 0.876, 6.258], [10.462, 2.067, 8.726], [2.429, 7.527, 13.143], [0.342, 5.341, 17.9], [7.501, 7.118, 9.194], [3.977, 1.179, 14.2], [7.644, 5.898, 11.596], [7.106, 1.087, 10.061], [2.24, 8.001, 14.723], [5.564, 1.264, 14.545], [1.106, 8.886, 6.27], [6.4, 5.171, 10.837], [4.436, 5.568, 5.871], [0.708, 10.421, 5.809], [0.498, 2.655, 10.149], [4.964, 9.688, 5.87], [10.241, 6.297, 6.665], [1.336, 2.779, 5.767], [9.697, 8.532, 15.427], [4.83, 5.18, 11.192], [8.5, 9.383, 10.408], [3.229, 0.163, 10.931], [8.623, 0.485, 10.325], [4.313, 6.689, 11.538], [8.936, 5.494, 10.6], [2.011, 4.146, 6.399], [9.598, 1.026, 11.549], [1.316, 8.785, 7.896], [4.153, 4.334, 8.351], [1.92, 0.879, 11.529], [5.995, 3.208, 6.342], [0.04, 7.7, 5.887], [4.352, 5.691, 7.492], [7.261, 7.5, 11.653], [8.54, 8.378, 14.254], [7.597, 3.036, 6.236], [9.241, 5.176, 5.998], [2.859, 10.229, 9.416], [0.563, 1.818, 11.585], [7.271, 8.328, 10.231], [9.753, 3.099, 7.708], [5.979, 9.272, 9.803], [5.626, 4.54, 5.477], [3.855, 8.33, 7.791], [4.02, 8.399, 6.161], [4.667, 7.1, 5.425], [5.421, 1.825, 5.738], [1.115, 1.322, 7.917], [3.629, 9.369, 11.835], [2.792, 3.655, 7.752], [5.012, 0.698, 8.088], [2.661, 8.774, 8.813], [3.067, 4.83, 5.357], [2.401, 6.73, 15.792], [8.626, 5.834, 9.053], [3.743, 0.042, 17.863], [5.664, 2.985, 19.703], [2.141, 2.024, 23.642], [7.366, 5.398, 17.864], [3.907, 9.312, 19.517], [2.208, 0.3, 19.949], [7.391, 8.421, 23.215], [2.139, 5.835, 22.119], [0.39, 8.422, 23.217], [0.391, 3.171, 23.217], [7.391, 6.948, 21.827], [9.112, 0.301, 20.0], [0.39, 9.673, 21.632], [9.044, 2.954, 19.652], [0.391, 1.7, 21.827], [5.641, 7.276, 23.641], [0.391, 4.423, 21.634], [5.828, 6.989, 17.944], [9.138, 9.715, 23.588], [2.23, 1.3, 16.135], [2.142, 5.553, 19.918], [3.782, 3.998, 14.929], [9.139, 2.024, 23.64], [9.072, 4.361, 15.658], [3.891, 8.421, 23.218], [7.389, 1.698, 21.826], [5.569, 1.429, 18.284], [5.64, 5.835, 22.119], [3.25, 9.139, 15.22], [2.01, 3.028, 19.585], [5.54, 5.522, 19.765], [9.264, 8.277, 19.839], [2.14, 7.274, 23.643], [0.367, 0.31, 18.154], [5.639, 0.586, 22.116], [9.14, 7.274, 23.642], [5.538, 0.287, 19.95], [6.556, 0.173, 13.971], [3.888, 4.421, 21.636], [0.487, 9.376, 19.566], [7.39, 9.672, 21.631], [2.182, 6.822, 18.283], [3.888, 9.671, 21.633], [0.126, 2.774, 17.701], [2.138, 9.716, 23.591], [2.139, 0.586, 22.117], [0.39, 6.949, 21.828], [9.14, 0.586, 22.116], [5.64, 2.025, 23.641], [5.639, 4.467, 23.593], [5.699, 8.277, 19.628], [9.135, 5.52, 19.933], [7.39, 3.17, 23.217], [3.89, 1.699, 21.828], [3.48, 5.204, 17.663], [3.89, 6.948, 21.831], [7.388, 4.422, 21.634], [2.137, 4.466, 23.594], [7.3, 4.173, 19.501], [9.14, 5.835, 22.118], [7.462, 9.339, 19.587], [1.447, 4.1, 15.651], [7.356, 0.188, 18.076], [2.087, 1.5, 18.172], [3.866, 4.123, 19.427], [9.14, 4.464, 23.59], [2.197, 8.235, 19.825], [9.1, 1.364, 18.303], [5.641, 9.716, 23.59], [0.289, 4.086, 19.55], [9.263, 6.86, 18.293], [3.89, 3.17, 23.218], [7.143, 9.536, 15.55], [7.769, 6.503, 14.769], [0.008, 4.157, 16.537], [7.84, 5.363, 13.081], [3.911, 2.603, 18.013], [5.396, 0.799, 16.174], [9.345, 7.094, 16.216], [6.092, 5.286, 15.226], [9.138, 9.841, 16.241], [3.591, 0.18, 15.898], [2.263, 2.55, 14.376], [7.584, 7.933, 18.143], [7.229, 3.821, 16.115], [6.189, 7.783, 16.089], [2.891, 5.041, 15.96], [5.257, 4.235, 14.059], [7.301, 2.637, 17.773], [3.912, 7.794, 18.023], [0.503, 7.945, 18.036], [6.2, 2.763, 14.496]]}, "structure_after_r2SCAN": {"cell_angstrom": [10.5, 10.5, 29.0], "elements": "O O O O O Si O Si O O O O Si O Si O Si O Si O O O O Si O Si Si Si O Si O O O Si O Si Si O Si Si O O Si O O Si O Si O O O O O O O Si Si O O O O Si O O O O O O Si O O Si O O O O Hf O Hf Hf Hf Hf O O O O O O O Hf O O O O O O Hf O Hf Hf O O O O O O Hf O O O O Hf O Hf O O O Hf O Hf O O O O Hf O O O O O Hf Hf Hf O O Hf Hf O O Hf O Hf Hf Hf In In Al O O O O O O Al In O In O Al Al O O O O", "tags": "11101000101010011001111111101001000111111101001000110011101000000100001011211122222121222121112122121111212211212121222222112212221211111211211211111111111111111111", "positions_angstrom": [[4.581, 0.934, 10.726], [2.43, 7.768, 10.117], [4.459, 4.217, 12.368], [7.817, 4.798, 8.123], [0.569, 2.622, 12.899], [1.522, 1.25, 6.372], [5.402, 3.393, 7.866], [4.64, 0.647, 6.503], [0.419, 8.459, 14.744], [2.52, 8.545, 5.552], [3.917, 4.618, 9.89], [1.077, 5.396, 6.853], [5.644, 0.366, 9.59], [9.558, 6.74, 8.084], [8.636, 4.002, 6.967], [9.375, 0.896, 8.95], [3.056, 7.788, 11.639], [3.071, 0.876, 6.258], [10.462, 2.067, 8.726], [2.174, 7.43, 13.0], [0.014, 5.181, 17.705], [7.472, 7.092, 9.169], [3.705, 1.045, 14.002], [7.54, 5.858, 11.528], [7.066, 1.048, 10.032], [1.94, 7.877, 14.566], [5.291, 1.13, 14.337], [1.106, 8.886, 6.27], [6.286, 5.156, 10.772], [4.436, 5.568, 5.871], [0.708, 10.421, 5.809], [0.458, 2.653, 10.15], [4.964, 9.688, 5.87], [10.241, 6.297, 6.665], [1.336, 2.779, 5.767], [9.403, 8.464, 15.267], [4.725, 5.201, 11.151], [8.456, 9.339, 10.336], [3.176, 0.15, 10.965], [8.578, 0.44, 10.26], [4.255, 6.7, 11.586], [8.877, 5.472, 10.603], [2.011, 4.146, 6.399], [9.539, 0.946, 11.504], [1.316, 8.785, 7.896], [4.153, 4.334, 8.351], [1.871, 0.901, 11.559], [5.995, 3.208, 6.342], [0.04, 7.7, 5.887], [4.352, 5.691, 7.492], [7.181, 7.463, 11.611], [8.237, 8.32, 14.113], [7.597, 3.036, 6.236], [9.241, 5.176, 5.998], [2.823, 10.221, 9.45], [0.463, 1.779, 11.543], [7.212, 8.301, 10.195], [9.753, 3.099, 7.708], [5.912, 9.24, 9.804], [5.626, 4.54, 5.477], [3.855, 8.33, 7.791], [4.02, 8.399, 6.161], [4.667, 7.1, 5.425], [5.421, 1.825, 5.738], [1.115, 1.322, 7.917], [3.496, 9.334, 11.869], [2.792, 3.655, 7.752], [5.012, 0.698, 8.088], [2.661, 8.774, 8.813], [3.067, 4.83, 5.357], [2.069, 6.588, 15.619], [8.626, 5.834, 9.053], [3.428, -0.105, 17.648], [5.336, 2.802, 19.491], [1.783, 1.825, 23.411], [7.02, 5.231, 17.659], [3.569, 9.141, 19.286], [1.874, 0.121, 19.724], [7.032, 8.223, 22.984], [1.781, 5.636, 21.889], [0.032, 8.224, 22.986], [0.033, 2.972, 22.986], [7.033, 6.75, 21.596], [8.755, 0.118, 19.76], [0.032, 9.474, 21.402], [8.699, 2.758, 19.426], [0.033, 1.501, 21.596], [5.283, 7.078, 23.41], [0.033, 4.224, 21.403], [5.477, 6.82, 17.703], [8.78, 9.517, 23.357], [1.927, 1.131, 15.932], [1.804, 5.376, 19.707], [3.532, 3.853, 14.808], [8.781, 1.825, 23.41], [8.795, 4.306, 15.484], [3.533, 8.223, 22.987], [7.031, 1.5, 21.596], [5.232, 1.272, 18.072], [5.282, 5.636, 21.888], [2.972, 8.986, 15.067], [1.657, 2.857, 19.36], [5.202, 5.338, 19.573], [8.924, 8.098, 19.621], [1.782, 7.076, 23.412], [0.047, 0.15, 17.952], [5.281, 0.387, 21.886], [8.782, 7.076, 23.411], [5.194, 0.106, 19.729], [6.294, 0.044, 13.778], [3.53, 4.222, 21.405], [0.147, 9.203, 19.341], [7.032, 9.474, 21.4], [1.846, 6.666, 18.085], [3.53, 9.473, 21.403], [-0.226, 2.608, 17.469], [1.78, 9.518, 23.36], [1.781, 0.388, 21.887], [0.032, 6.751, 21.597], [8.782, 0.388, 21.885], [5.282, 1.827, 23.411], [5.281, 4.268, 23.362], [5.352, 8.094, 19.395], [8.785, 5.333, 19.716], [7.032, 2.972, 22.986], [3.532, 1.5, 21.597], [3.199, 5.074, 17.474], [3.532, 6.749, 21.6], [7.03, 4.223, 21.403], [1.779, 4.267, 23.363], [6.963, 3.991, 19.277], [8.782, 5.637, 21.887], [7.11, 9.157, 19.357], [1.194, 3.945, 15.522], [6.996, 0.0, 17.839], [1.755, 1.338, 17.953], [3.527, 3.954, 19.216], [8.782, 4.266, 23.36], [1.859, 8.062, 19.621], [8.764, 1.163, 18.047], [5.282, 9.518, 23.359], [-0.072, 3.896, 19.324], [8.925, 6.697, 18.085], [3.532, 2.972, 22.987], [6.84, 9.444, 15.4], [7.461, 6.432, 14.634], [-0.278, 4.01, 16.333], [7.678, 5.276, 13.003], [3.574, 2.449, 17.811], [5.097, 0.654, 15.966], [9.04, 7.016, 16.041], [5.819, 5.167, 15.103], [8.85, 9.775, 16.093], [3.306, 0.039, 15.692], [2.037, 2.424, 14.234], [7.241, 7.752, 17.934], [6.988, 3.67, 15.906], [5.868, 7.677, 15.889], [2.606, 4.916, 15.779], [4.998, 4.116, 13.948], [6.97, 2.466, 17.552], [3.566, 7.649, 17.803], [0.173, 7.79, 17.832], [5.932, 2.628, 14.332]]}, "run_times": ["melt and quench of 2 cells with the learned potential PET-MAD, 64 runs (164 atoms): 1,983 to 5,738 s each on 4 vCPUs (AMD EPYC, Intel Xeon).", "r²SCAN relaxation, 128 runs (164 atoms): 97 to 1,461 s each on 16 vCPUs (AMD EPYC, Intel Xeon).", "HSE06 single point, 4 runs (164 atoms): 412 to 609 s each on 16 vCPUs (AMD EPYC)."]}